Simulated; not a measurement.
{"formula": "Cs2CuF4", "space_group": "Cmce", "property": "orbital make-up of the electronic states", "method": {"name": "r²SCAN+U (U = 3 eV on Cu), with Löwdin's projections of the states", "program": "our DFT code", "known_error": "In our tests on eleven compounds of Cr to Ni, VASP's U, which acts on other orbitals than our DFT code's, gave the d states 1 to 9 points more of the valence edge, in one made the lowest empty state another band's, and moved the d states' centre up by up to 0.4 eV and the anion's p down by up to 0.6 in the five where those were compared, while another choice of orbitals often changes a share by 10 to 60% of itself."}, "notes": ["Our DFT code projects the states on free atoms' orbitals, made orthogonal by Löwdin's method, and our own script averages over energy, so counts and shares are approximate.", "A shell's centre is the mean energy of the middle 80% of its filled states, over all its element's atoms, and its marks are the means around their 10% and 90% points. Its count includes its share of the bonds, so a formally empty shell has one too.", "What a shell has below the lowest energy that is counted, as in the 2s bands of N, O and F, is left out, so its count can be short.", "Energies are from the valence-band top, and states are counted down to −12 eV, or −17 for Cs 5p. A shell may have gaps between its marks, so its centre is a mean and needn't be a level. Weight in a distant band can pull a mark far out, and the centre too.", "The U lowers the filled states of the shell that it acts on and raises the empty ones, so these figures depend on its size.", "The shares of the highest filled and the lowest empty state are means over any states that are degenerate with them. Those within 0.3 eV can differ, since a flatter band nearby can outweigh that state.", "The rest of the states lies in shells that aren't named, such as most elements' outer s, or in no orbital, as between the atoms. Most metals' empty p shells aren't projected on, so their neighbours' counts and shares take in part of that weight.", "The empty d shell of Cs isn't projected on, so the other atoms' shares take in part of that weight.", "These states are calculated without spin–orbit coupling, which would split Cs 5p.", "The remaining notes are on the crystal's structure and ground state.", "In our tests on five chlorides and bromides, the gap in r²SCAN with a U was up to 1.5 eV too narrow. We have tested no fluoride, whose gap may be several eV too narrow.", "r²SCAN+U can choose the wrong magnetic order, or give one to a crystal that really has none."], "caution": "The crystal's structure or ground state is in some doubt; see the notes after the results.", "values": {"filled_shells": {"Cs 5p": {"electrons_per_atom": 5.9, "centre_eV": -5.84, "lower_mark_eV": -6.3, "upper_mark_eV": -4.5}, "Cu 3d": {"electrons_per_atom": 9.1, "centre_eV": -2.55, "lower_mark_eV": -4.7, "upper_mark_eV": -0.7}, "F 2p": {"electrons_per_atom": 5.8, "centre_eV": -2.12, "lower_mark_eV": -4.2, "upper_mark_eV": -1.0}}, "shares_within_0.3_eV_of_the_valence_band_top_percent": {"F 2p": 62, "Cu 3d": 35, "the rest": 3}, "shares_within_0.3_eV_of_the_conduction_band_bottom_percent": {"Cu 3d": 75, "F 2p": 21, "the rest": 3}, "shares_of_the_highest_filled_state_percent": {"F 2p": 65, "Cu 3d": 33, "the rest": 2}, "shares_of_the_lowest_empty_state_percent": {"Cu 3d": 76, "F 2p": 21, "the rest": 3}, "other_spins_edge_below_the_valence_band_top_eV": 0.25, "other_spins_edge_above_the_conduction_band_bottom_eV": 2.3, "top_and_bottom_have_opposite_spins": true}, "structure": {"cell": {"a": 14.062, "b": 6.222, "c": 6.222}, "sites": [["Cs", "8d", 0.3553, 0, 0], ["Cu", "4a", 0, 0, 0], ["F", "8d", 0.1367, 0, 0], ["F", "8f", 0, 0.2176, 0.2176]], "relaxed_in": "r²SCAN+U (U = 3 eV on Cu)", "starting_structure": "a guess, made by putting other elements into another crystal's structure, and relaxing or resizing it with learned potentials"}, "ground_state": {"method": "r²SCAN+U", "program": "our DFT code", "energy_above_hull_meV_per_atom": 0, "magnetic_order": "ferromagnetic", "kind_of_order_is_decided_in_this_method": false}, "notes_on_the_results": {"notes": ["The highest energy at which Cs 5p holds most of the states is −5.42 eV, with no empty range between that and the next filled states.", "The remaining notes are on the crystal's structure and ground state.", "The magnetic order is undecided, since the lowest states are too close to rank with confidence.", "The electrons with a U may settle in several states, and this is the lowest that a search found in this cell."]}, "run_times": {"this_property": ["Our DFT code, r²SCAN+U single point with density of states (14 atoms, 100 k-points, 900-point k-mesh for the density of states, spin-polarised): 83 s on 16 vCPUs (Intel Xeon)."]}}